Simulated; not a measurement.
{"step": "RuCl2(CO)3* → RuCl2(CO)2* + CO*", "covered_by": "Zn*, 16 in the cell, or 15.7 a nm²", "face": "Ru(0001)", "about": "Part of a network of reactions for the thermal atomic layer deposition of Ru on itself. The slab was cut from the crystal at rev-vdW-DF2's lattice (a = 2.711, c = 4.276 Å), and is 6.4 Å thick, with its lowest 50% of atoms held. In rev-vdW-DF2's tests of this slab with Cl, CO and an adatom, a finer k-mesh than the energies' moved an energy of adsorption by up to 0.01 eV (0.5%), a wider cell (where the site was the same) by 0.01 eV (0.6%), and more held layers by 0.07 eV (3.3%), where the percentages are of those energies' mean size.", "method": "Plane-wave PAW DFT in our DFT code. rev-vdW-DF2 made the structures and vibrations, from starts that learned potentials proposed, and r²SCAN+rVV10, optB88-vdW and RPBE are single points on those structures. optB88-vdW is close kin to rev-vdW-DF2, so their agreement shows little. RPBE has no dispersion, so it binds large fragments too weakly, to the slab and to each other. A star marks what is adsorbed. Energies are electronic, with no zero-point energy unless they say so. PET-MAD ran with D3 dispersion. The slab is Ru64, with its lowest 32 atoms held, in a cell of 1.02 nm² by 27.5 Å, with a dipole correction. Its k-mesh is 2×2 shifted for structures and 3×3 shifted for energies, which are extrapolated from a Gaussian smearing of 0.2 eV. Each energy had a search for lower electronic states. rev-vdW-DF2's also tested for a magnet, and the other methods have spin only where it found one. In a bond or a structure the slab's atoms are marked (s) and the layer's (l), and z is from the slab's highest atom under the layer alone. Atoms count as bonded within 1.22 times the sum of their covalent radii plus 0.1 Å, and hollows of different stacking aren't told apart. Wavenumbers are with the slab held still, so by the reduced mass the stretch of a bond to one of its atoms is too low, by up to about half where that atom is much the lighter. The layer is held still too, so the stretch of a heavy atom's bond to one of its light atoms can be several times too low. The layer serves as the surface. Its atoms stay near their places in the lowest arrangement found in which all touch the slab, and none of the slab's moves by over about 1.8 Å. Each energy is taken against that layer alone. Whatever the equation names is added to the whole layer. Whether such a layer would form, or last at a process's temperature, isn't tested here. Each reactant and product is at its lowest found, in a cell of its own with the whole layer.", "the_layer_alone_in_rev-vdW-DF2": {"copies_by_their_bonds": {"Zn to 3 Ru": 16}, "contacts_of_bonding_length_between_copies": {"Zn–Zn": 48}}, "search": "The learned potential PET-MAD began 18 scans and 40 guesses with the bonds half made, and refined the lowest. DFT tried 3 of its lowest paths, and a lower one may exist. Moves between sites are taken to be faster than the step.", "known_errors": ["Against 15 barriers of small molecules on Ru, Rh, Ir and NiAl, derived from measurements (three are those of functionals that match molecular beams, one of them RPBE), the mean absolute error was 0.41 eV (46% of the mean size) in rev-vdW-DF2, 0.50 (55%) in r²SCAN+rVV10, 0.35 (39%) in optB88-vdW and 0.16 (18%) in RPBE. On average rev-vdW-DF2 put the 7 from the gas 0.56 eV (77%) too low, the 5 splittings on the surface 0.29 eV (31%) too low and the 3 recombinations 0.28 eV (22%) too high. In rev-vdW-DF2, 29 differences between them of over 0.2 eV (0.87 on average) were 58% off, and 86% had the right sign. So rev-vdW-DF2 missed our pass mark (0.2 eV and 25%, with differences under 50% off and 85% right in sign). RPBE met it. Trends between faces are barely tested. No measured case had a halogen, a precursor or a large ligand, or was on Mo or a silicide.", "In all 26 whole reactions that were checked against tabulated enthalpies (of metal halides, carbonyls and RuO₄), all four methods put the way from the gaseous precursor to the film too far uphill, by a mean 1.6 to 1.9 eV a molecule (47% to 57% of the mean size). Their spread doesn't show this error, and how it's shared among the steps is unknown.", "That check is of clean faces. Among spectators only two values were checked, water's binding among O on Ru and CO's barrier to burning among O on Rh (with 0.44 of a layer, against the measured 0.5), and the mean absolute error was 0.18 eV (20% of the mean size) in rev-vdW-DF2, 0.33 (37%) in r²SCAN+rVV10, 0.18 (21%) in optB88-vdW and 0.27 (30%) in RPBE. These are too few for a pass.", "A lower arrangement may exist. A fragment that is no step's reactant has seldom had such a start.", "Of 161 random states and tops on covered faces, a search twice as long from another seed found one lower by over 0.1 eV for 29 (18%), by 1.12 eV at most, and only a higher one for 25. It found one for 1 of the 2 that had none.", "In 14 random cases with no spin in the narrower cells, VASP's r²SCAN+rVV10 gave the saddles' heights over their two ends within 0.008 eV of this program's on average (1.0% of their mean size), and 0.04 eV at worst."], "outcome": "The top is a saddle that was converged on DFT's forces, with a negative curvature along its mode. DFT relaxations from its two sides gave the structures before and after it. Those could stop at 0.05 eV/Å, so either may be a shelf and no true minimum.", "top_above_the_reactants_eV": {"covered": {"rev-vdW-DF2": 1.14, "r²SCAN+rVV10": 1.09, "optB88-vdW": 1.15, "RPBE": 1.43, "range": "0.34 eV, 28% of their mean size (0.06 eV without RPBE)"}, "clean": {"rev-vdW-DF2": 0.2, "r²SCAN+rVV10": 0.15, "optB88-vdW": 0.2, "RPBE": 0.19}}, "top_above_the_free_molecule_eV": {"covered": {"rev-vdW-DF2": -1.05, "r²SCAN+rVV10": -1.58, "optB88-vdW": -1.16, "RPBE": 0.7, "range": "2.28 eV, 203% of their mean size (0.53 eV without RPBE)", "signs": "differ, but only by RPBE's"}, "clean": {"rev-vdW-DF2": -4.63, "r²SCAN+rVV10": -5.22, "optB88-vdW": -4.54, "RPBE": -2.5}}, "rise_of_the_top_from_the_clean_face_eV": {"rev-vdW-DF2": 3.59, "r²SCAN+rVV10": 3.65, "optB88-vdW": 3.39, "RPBE": 3.2, "range": "0.45 eV, 13% of their mean size (0.26 eV without RPBE)", "signs": "agree"}, "rates": {"about": "By transition-state theory, at kT/h over the highest in free energy of the top and the two sides, with no tunnelling, diffusion or count of equivalent paths. Where two fragments meet, a constant is per site, and is to be multiplied by both coverages. The adsorbate's atoms vibrate harmonically on a rigid slab, with imaginary modes and those under 50 cm⁻¹ raised to that, which understates the entropy of what is loosely bound. They leave out the layer's own vibrations and the entropy of its arrangements. The products apart have no energy here, so no rise to them is counted.", "°C": [200, 300, 400], "forward": {"rev-vdW-DF2_zero_point_change_to_the_top_eV": -0.06, "rev-vdW-DF2_prefactor_over_the_top_at_300_°C_per_s": "6.8e+12", "log10_rate_constant_per_s": {"rev-vdW-DF2": [1.2, 3.3, 4.8], "r²SCAN+rVV10": [1.7, 3.7, 5.1], "optB88-vdW": [1.1, 3.2, 4.7], "RPBE": [-1.9, 0.7, 2.6], "range": [3.6, 3.0, 2.5], "range_without_RPBE": [0.6, 0.5, 0.4]}}, "from_the_gas": {"about": "Of an ideal gas that is trapped at every collision, and then either leaves or takes this step, on 15 sites a nm².", "collisions_per_site_and_s_at_10_Pa": [5000.0, 4600.0, 4200.0], "log10_chance_per_collision": {"rev-vdW-DF2": [0.0, 0.0, 0.0], "r²SCAN+rVV10": [0.0, 0.0, 0.0], "optB88-vdW": [0.0, 0.0, 0.0], "RPBE": [-12.4, -11.0, -10.0], "range": [12.4, 11.0, 10.0], "range_without_RPBE": [0.0, 0.0, 0.0]}}}, "in_rev-vdW-DF2": {"apart": {"RuCl2(CO)3*": "Ru to 1 Zn; Cl to 1 Zn (×2)"}, "along_the_path": {"before": {"eV_against_the_top_on_the_structures_mesh": -1.09, "parting_Ru1–C2_Å": 1.88, "bonded": "Ru to 3 Zn; Cl to 1 Zn (×2)"}, "top": {"eV_against_the_top_on_the_structures_mesh": 0.0, "parting_Ru1–C2_Å": 3.01, "bonded": "Ru to 3 Zn; C to 1 Zn; Cl to 2 Zn; Cl to 1 Zn"}, "after": {"eV_against_the_top_on_the_structures_mesh": -0.56, "parting_Ru1–C2_Å": 4.06, "bonded": "Ru to 3 Zn; C to 1 Zn; Cl to 1 Zn (×2)"}}, "at_the_top": {"bonds_to_the_slab_Å": {"Ru1–Zn(l)": [2.63, 2.75, 2.78], "C2–Zn(l)": [2.06], "Cl8–Zn(l)": [2.57, 2.68], "Cl9–Zn(l)": [2.37]}, "own_bonds_Å": {"C2–O3": 1.15, "Ru1–C4": 1.89, "C4–O5": 1.15, "Ru1–C6": 1.83, "C6–O7": 1.17, "Ru1–Cl8": 2.61, "Ru1–Cl9": 2.6}, "bader_charge_e": -1.27, "bader_charges_e": {"Ru1": 0.44, "C2": 0.89, "O3": -1.09, "C4": 0.95, "O5": -1.09, "C6": 0.85, "O7": -1.14, "Cl8": -0.55, "Cl9": -0.54}, "work_function_eV": {"the_layer_alone": 4.74, "with_it": 5.45}, "wavenumbers_cm-1": "74i 37 42 43 61 65 77 98 101 125 129 150 169 187 197 204 285 294 395 412 452 477 543 553 1908 1952 2012", "structure_Å": "Ru1 0.00 0.00 4.40; C2 2.32 -1.92 4.26; O3 2.59 -2.37 5.28; C4 0.51 -0.40 6.18; O5 0.80 -0.68 7.26; C6 -1.54 -0.93 4.75; O7 -2.50 -1.48 5.11; Cl8 2.32 1.17 4.24; Cl9 -0.76 2.49 4.47; Zn(l) -1.61 0.52 2.19; Zn(l) 1.09 0.57 2.07; Zn(l) -0.24 -1.80 2.33; Zn(l) 2.52 -1.81 2.21; Zn(l) 3.92 0.57 2.16; Zn(l) -0.23 2.97 2.21"}}, "doubts": ["Some of these results are doubtful; see the notes after them."], "notes_on_the_results": {"doubts": ["On PET-MAD 15 of 112 starts of RuCl2(CO)3* broke up, so it may split as it lands. Its state is only the lowest that stayed whole.", "In rev-vdW-DF2 1 of 5 starts of RuCl2(CO)3* on the clean face didn't stay as they were. The lowest of those became RuCl(CO)3* + Cl*, 0.22 eV below the given state, which may be short-lived.", "On PET-MAD 61 of 112 starts of RuCl2(CO)3* on the clean face broke up, so it may split as it lands. Its state is only the lowest that stayed whole."]}, "run_times": ["a search for a fragment's layers with the learned potential PET-MAD (82 atoms): 614 s on 16 vCPUs (AMD EPYC).", "anneals by molecular dynamics, and relaxations with a learned potential, and not DFT (80 atoms): 106 s on one shared H100.", "relaxations with a learned potential, and not DFT (80 atoms): 1 s on one shared H100.", "rev-vdW-DF2 relaxation of a slab in our DFT code, 2 runs (80 atoms): 33 to 37 s each on 16 vCPUs (AMD EPYC).", "rev-vdW-DF2 single point on a slab in our DFT code, with a search for lower electronic states, 4 runs (80 to 89 atoms): 42 to 1,230 s each on 16 vCPUs (AMD EPYC, Intel Xeon).", "a search for a fragment's poses with the learned potential PET-MAD (89 atoms): 1,097 s on 16 vCPUs (AMD EPYC).", "a search for a step's saddles with the learned potential PET-MAD (89 atoms): 1,897 s on 16 vCPUs (Intel Xeon).", "rev-vdW-DF2 search for a saddle and its ends in our DFT code, with the learned potential PET-MAD choosing the steps (89 atoms): 2,479 s on 16 vCPUs (Intel Xeon).", "r²SCAN+rVV10 single point on a slab in our DFT code, with a search for lower electronic states, 2 runs (80 to 89 atoms): 159 to 525 s each on 16 vCPUs (AMD EPYC, Intel Xeon).", "optB88-vdW single point on a slab in our DFT code, with a search for lower electronic states, 2 runs (80 to 89 atoms): 80 to 118 s each on 16 vCPUs (Intel Xeon).", "RPBE single point on a slab in our DFT code, with a search for lower electronic states, 2 runs (80 to 89 atoms): 57 to 214 s each on 16 vCPUs (Intel Xeon).", "rev-vdW-DF2 force constants of an adsorbate by finite differences in our DFT code, 2 runs (89 atoms): 870 to 1,389 s each on 16 vCPUs (Intel Xeon)."]}